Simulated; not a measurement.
{"material": "amorphous SiO₂/largely crystalline HfO₂ with an oxide layer of 50% Al and 50% P", "family": "dipole layers between amorphous silica and largely crystalline hafnia", "design": {"dopant": "P", "codopant": "Al", "share": 50}, "added_cations_1e14_per_cm2": {"Al": 3.63, "P": 3.63}, "method": "Learned potentials made this structure. NEP89 quenched the two films, and PET-MAD relaxed them, and then, with every mass set to 25 u, melted the middle of the stack at 5000 K, held it at 3200 K for 4.5 ps, cooled it to 1400 K in 9 ps and then to 100 K, and relaxed it. r²SCAN at 500 eV (PAW, Γ point, dipole correction) then relaxed it for up to 12 steps, towards 0.12 eV/Å. Atoms tagged 0 stayed where the potentials put them, and those tagged 2 moved as one body. The undoped stacks' and crystalline oxides' values were calculated beforehand in the DFT code, with the same PAW files. A threshold shift is the vacuum step of a blank, which is the same stack with a layer of HfO₂, less this stack's. In trials with P alone, no chain of bonds joined the silica to the hafnia in 3 of 16 cells. The shift of such a cell is that of two separate faces with the oxide between them, and not of a bonded gate stack.", "check_against_measurements": "This method missed its check: for six elements, differences between mean shifts were 0.32 V off, where 0.25 was allowed and predicting no change gives 0.44. That supports a large change's direction, and not its size. The other quantities are unchecked. Measured with Al alone, in other stacks: +40 mV for each 10¹⁴/cm² (Suarez-Segovia et al., IEEE Electron Device Letters), and +0.12 V for 0.56 nm of its oxide (Zheng et al., IEEE Transactions on Electron Devices, 2022). No measured shift was compared for P.", "limits": "There is no silicon channel, gate metal or fixed charge, and the layer was put at the interface by hand. The potentials have no explicit long-range electrostatics. PET-MAD's energies favour large dipoles more than r²SCAN's do, so it probably exaggerates differences between layers. The slab's free faces can set its gap. The melt's height is fixed by an assumed volume for each oxide, which the added thickness mostly repeats.", "note": "This is one small glass. Its step scatters from glass to glass by 0.6 to 1.2 V, depending on the layer, so only the mean of many is a prediction. A state's shares are as the DFT code divides it among the atoms, and another division would give other shares.", "zero_of_the_shifts": "The blank only adds HfO₂ to HfO₂, which should shift nothing, yet its vacuum step lies 0.26 ± 0.05 V from that of the stack with no layer, for an unknown cause. So the zero of these shifts is unsure by about that much, and those from the blank were mostly more negative than the measured ones. This layer's mean shift is negative from the blank and positive from the stack with no layer, so the calculation doesn't show which way it moves a threshold.", "threshold_shift_of_all_cells_V": {"mean": -0.025, "standard_error": 0.11, "cells": 124, "mean_from_the_stack_with_no_layer": 0.246}, "r2SCAN": {"vacuum_step_hafnia_less_silica_eV": -2.84, "slab_gap_eV": 3.59, "highest_filled_state_shares": {"O": 0.95, "Si": 0.04, "Hf": 0.0, "P": 0.0, "Al": 0.0}, "lowest_empty_state_shares": {"O": 0.43, "Si": 0.0, "Hf": 0.57, "P": 0.0, "Al": 0.0}, "threshold_shift_V": 1.749, "largest_force_left_eV_per_angstrom": 0.114, "dopants": {"Al": {"effective_coordination_number": 4.01, "oxygen_bond_angstrom": 1.794, "share_of_its_oxygens_on_Si": 0.2, "share_of_its_oxygens_on_Hf": 0.6}, "P": {"effective_coordination_number": 3.97, "oxygen_bond_angstrom": 1.535, "share_of_its_oxygens_on_Si": 0.25, "share_of_its_oxygens_on_Hf": 0.56}}, "Si_O_Si_bridges": 45, "oxygens_on_one_Si": 7, "O_O_bonds": 0}, "structure_from_the_learned_potentials": {"cell_angstrom": [10.5, 10.5, 30.0], "elements": "O O O Si O O Si Si O O O O O O Si O O Si Si O O O Si O O Si Si Si Si O O O Si Si O O O O O O O O O Si O Si O O O O O O Si Si Si O Si O Si O Si O O Si O Si Si O O O O O O O Hf Hf O O O Hf O O O Hf O Hf Hf O O O O Hf O Hf O O Hf O Hf O Hf O O Hf O Hf O O O O O O Hf O O O O Hf Hf Hf O O O O O Hf O Hf O O O Hf Hf Hf O O Hf O Hf O O O O O O O P Al O P Al O O O O O P O O O O O O O Al O Al P", "tags": "010101000100110001111001111100000010100001110011001100111000000011110011212111122111122221111111211112222122122221112211222111121211211221221121111111111111111111111111", "positions_angstrom": [[1.491, 1.993, 9.119], [1.91, 4.37, 10.588], [9.067, 2.102, 5.613], [3.212, 9.356, 11.68], [9.126, 8.83, 7.771], [1.88, 6.262, 12.594], [10.117, 4.784, 8.495], [3.852, 3.66, 6.782], [1.049, 8.034, 7.837], [3.184, 8.074, 10.669], [8.272, 7.332, 5.77], [5.706, 0.946, 8.34], [7.468, 2.273, 9.846], [0.491, 10.133, 9.135], [5.2, 6.271, 7.396], [8.322, 10.027, 5.575], [3.523, 3.583, 8.342], [1.176, 0.712, 10.069], [1.449, 4.759, 12.123], [10.316, 4.652, 12.368], [5.698, 8.359, 9.932], [2.605, 4.09, 5.87], [10.39, 8.672, 8.773], [3.779, 1.948, 13.498], [8.498, 6.507, 11.552], [7.363, 2.532, 11.429], [6.258, 9.244, 11.156], [9.045, 5.04, 11.419], [1.323, 4.971, 6.244], [8.034, 4.657, 5.967], [4.728, 7.453, 6.391], [4.507, 6.543, 8.844], [7.152, 0.854, 9.091], [3.943, 8.838, 6.686], [2.402, 0.084, 10.952], [4.949, 4.838, 6.692], [9.778, 4.73, 10.017], [9.481, 3.463, 7.791], [6.614, 1.457, 5.894], [8.233, 0.871, 7.872], [0.058, 4.29, 5.505], [7.102, 10.359, 10.32], [1.817, 3.686, 13.269], [4.212, 7.98, 9.445], [1.112, 4.947, 7.872], [1.286, 8.006, 6.225], [7.815, 4.045, 11.722], [3.688, 2.644, 10.843], [4.82, 10.1, 6.26], [6.773, 6.34, 7.658], [5.935, 2.149, 12.014], [9.815, 8.105, 10.167], [9.26, 3.594, 6.174], [5.319, 1.043, 6.75], [2.655, 3.167, 9.688], [2.308, 8.842, 12.934], [4.459, 2.784, 12.303], [9.29, 6.03, 7.855], [9.034, 8.709, 6.146], [0.013, 8.662, 5.497], [8.076, 6.075, 6.774], [2.578, 8.879, 5.836], [1.52, 6.485, 5.747], [8.101, 0.973, 6.249], [4.832, 9.676, 11.932], [1.252, 7.626, 13.228], [9.06, 8.087, 11.665], [10.229, 7.728, 12.778], [3.565, 8.89, 8.266], [4.25, 2.17, 6.354], [4.767, 4.305, 12.826], [8.39, 1.563, 12.271], [7.063, 5.239, 23.797], [4.251, 3.877, 15.624], [4.351, 5.476, 23.897], [1.972, 7.324, 18.747], [4.913, 3.05, 20.385], [2.782, 8.998, 18.951], [9.775, 9.176, 15.926], [4.467, 1.573, 23.936], [8.375, 0.124, 23.939], [1.442, 2.686, 15.578], [7.742, 7.219, 20.115], [9.333, 8.588, 20.079], [4.334, 6.465, 14.762], [7.132, 7.166, 23.111], [1.569, 3.432, 22.328], [5.429, 7.189, 24.33], [0.148, 3.356, 23.916], [5.448, 8.895, 18.536], [5.492, 5.812, 19.045], [8.662, 4.859, 16.082], [1.082, 7.639, 14.892], [8.701, 0.039, 17.221], [8.418, 1.298, 21.546], [6.378, 3.014, 17.842], [9.725, 8.946, 23.732], [2.72, 6.457, 20.504], [4.102, 4.982, 20.205], [10.236, 10.34, 19.92], [6.53, 2.02, 19.555], [8.191, 7.924, 24.503], [8.478, 6.049, 21.966], [9.341, 4.976, 23.491], [5.858, 1.823, 22.503], [3.127, 2.283, 19.239], [2.881, 1.982, 22.855], [5.061, 5.263, 22.082], [2.813, 0.75, 20.512], [2.497, 4.888, 23.334], [3.146, 10.365, 24.096], [8.65, 8.88, 22.022], [6.553, 3.744, 22.349], [3.29, 6.778, 17.116], [3.436, 9.214, 21.802], [3.691, 4.095, 18.327], [10.424, 6.636, 23.977], [4.34, 8.803, 23.566], [6.799, 7.382, 18.456], [4.31, 9.821, 20.057], [4.798, 3.523, 24.411], [5.659, 10.384, 24.057], [8.186, 3.163, 23.395], [7.333, 3.862, 20.539], [2.421, 3.684, 20.547], [8.927, 5.085, 20.03], [4.679, 0.966, 18.667], [9.552, 1.668, 23.273], [9.784, 3.343, 19.961], [0.373, 0.218, 23.884], [0.188, 7.164, 19.938], [5.017, 10.371, 16.896], [6.995, 10.483, 22.431], [5.373, 4.534, 17.271], [8.326, 1.256, 18.843], [3.044, 7.216, 23.792], [1.854, 0.086, 22.363], [8.175, 5.508, 18.106], [1.46, 6.694, 22.585], [5.965, 8.637, 22.163], [0.471, 1.677, 21.731], [0.26, 5.057, 21.919], [1.002, 8.662, 22.699], [3.803, 1.137, 16.149], [9.366, 6.688, 15.65], [6.913, 0.176, 16.48], [0.553, 2.593, 16.91], [9.635, 1.531, 20.197], [9.461, 3.773, 14.726], [9.76, 0.859, 12.275], [0.363, 3.034, 14.028], [6.685, 4.751, 15.449], [10.482, 1.361, 13.525], [10.339, 3.913, 17.168], [4.359, 8.726, 15.885], [1.489, 2.196, 18.055], [4.365, 7.22, 16.097], [7.47, 8.609, 12.009], [0.075, 1.427, 11.073], [5.739, 6.766, 16.709], [9.622, 9.889, 12.082], [8.372, 8.82, 18.257], [10.064, 1.456, 16.658], [6.149, 0.208, 20.535], [3.319, 2.432, 15.097], [0.562, 7.527, 17.288], [5.133, 4.866, 14.407], [10.416, 7.795, 15.93]]}, "structure_after_r2SCAN": {"cell_angstrom": [10.5, 10.5, 30.0], "elements": "O O O Si O O Si Si O O O O O O Si O O Si Si O O O Si O O Si Si Si Si O O O Si Si O O O O O O O O O Si O Si O O O O O O Si Si Si O Si O Si O Si O O Si O Si Si O O O O O O O Hf Hf O O O Hf O O O Hf O Hf Hf O O O O Hf O Hf O O Hf O Hf O Hf O O Hf O Hf O O O O O O Hf O O O O Hf Hf Hf O O O O O Hf O Hf O O O Hf Hf Hf O O Hf O Hf O O O O O O O P Al O P Al O O O O O P O O O O O O O Al O Al P", "tags": "010101000100110001111001111100000010100001110011001100111000000011110011212111122111122221111111211112222122122221112211222111121211211221221121111111111111111111111111", "positions_angstrom": [[1.491, 1.993, 9.119], [1.936, 4.301, 10.551], [9.067, 2.102, 5.613], [3.238, 9.342, 11.674], [9.126, 8.83, 7.771], [1.984, 6.177, 12.487], [10.117, 4.784, 8.495], [3.852, 3.66, 6.782], [1.049, 8.034, 7.837], [3.195, 8.074, 10.657], [8.272, 7.332, 5.77], [5.706, 0.946, 8.34], [7.529, 2.246, 9.871], [0.481, 10.126, 9.147], [5.2, 6.271, 7.396], [8.322, 10.027, 5.575], [3.523, 3.583, 8.342], [1.194, 0.702, 10.054], [1.479, 4.681, 12.079], [10.367, 4.676, 12.363], [5.708, 8.361, 9.907], [2.605, 4.09, 5.87], [10.39, 8.672, 8.773], [3.8, 1.678, 13.371], [8.522, 6.465, 11.611], [7.431, 2.459, 11.457], [6.287, 9.218, 11.136], [9.078, 5.0, 11.44], [1.323, 4.971, 6.244], [8.034, 4.657, 5.967], [4.728, 7.453, 6.391], [4.507, 6.543, 8.844], [7.152, 0.854, 9.091], [3.943, 8.838, 6.686], [2.396, 0.064, 10.965], [4.949, 4.838, 6.692], [9.76, 4.704, 10.015], [9.481, 3.463, 7.791], [6.614, 1.457, 5.894], [8.233, 0.871, 7.872], [0.058, 4.29, 5.505], [7.132, 10.33, 10.3], [1.89, 3.542, 13.145], [4.22, 7.981, 9.433], [1.112, 4.947, 7.872], [1.286, 8.006, 6.225], [7.868, 3.973, 11.789], [3.722, 2.525, 10.77], [4.82, 10.1, 6.26], [6.773, 6.34, 7.658], [6.0, 1.97, 11.974], [9.843, 8.018, 10.143], [9.26, 3.594, 6.174], [5.319, 1.043, 6.75], [2.674, 3.122, 9.659], [2.367, 8.78, 12.938], [4.498, 2.573, 12.215], [9.29, 6.03, 7.855], [9.034, 8.709, 6.146], [0.013, 8.662, 5.497], [8.076, 6.075, 6.774], [2.578, 8.879, 5.836], [1.52, 6.485, 5.747], [8.101, 0.973, 6.249], [4.859, 9.654, 11.921], [1.35, 7.513, 13.146], [9.101, 8.046, 11.648], [10.315, 7.71, 12.765], [3.565, 8.89, 8.266], [4.25, 2.17, 6.354], [4.835, 4.061, 12.773], [8.463, 1.506, 12.337], [7.402, 4.609, 23.674], [4.51, 3.409, 15.553], [4.69, 4.846, 23.773], [2.199, 6.703, 18.652], [5.193, 2.458, 20.292], [3.015, 8.343, 18.947], [9.991, 8.757, 15.848], [4.806, 0.944, 23.813], [8.714, -0.505, 23.815], [1.684, 2.26, 15.498], [7.92, 6.726, 20.068], [9.585, 7.968, 19.926], [4.498, 6.011, 14.713], [7.471, 6.537, 22.987], [1.907, 2.802, 22.204], [5.768, 6.559, 24.206], [0.487, 2.727, 23.793], [5.69, 8.364, 18.4], [5.742, 5.261, 18.962], [8.894, 4.436, 15.993], [1.285, 7.299, 14.807], [8.936, -0.467, 17.132], [8.762, 0.659, 21.447], [6.646, 2.465, 17.722], [10.064, 8.317, 23.608], [2.936, 5.828, 20.448], [4.384, 4.387, 20.115], [10.486, 9.723, 19.743], [6.785, 1.455, 19.425], [8.53, 7.295, 24.38], [8.817, 5.419, 21.842], [9.68, 4.346, 23.367], [6.197, 1.193, 22.38], [3.382, 1.705, 19.093], [3.22, 1.353, 22.731], [5.4, 4.633, 21.958], [3.101, 0.159, 20.374], [2.835, 4.259, 23.21], [3.484, 9.736, 23.972], [8.989, 8.25, 21.898], [6.892, 3.115, 22.225], [3.486, 6.204, 17.065], [3.779, 8.616, 21.683], [3.994, 3.502, 18.235], [10.763, 6.006, 23.853], [4.679, 8.173, 23.443], [7.052, 6.847, 18.366], [4.597, 9.258, 19.932], [5.137, 2.894, 24.288], [5.998, 9.754, 23.933], [8.525, 2.533, 23.272], [7.651, 3.245, 20.42], [2.716, 3.08, 20.419], [9.286, 4.506, 19.918], [4.954, 0.41, 18.54], [9.891, 1.038, 23.15], [10.099, 2.746, 19.854], [0.712, -0.411, 23.76], [0.316, 6.408, 19.747], [5.271, 9.864, 16.764], [7.334, 9.853, 22.307], [5.665, 4.012, 17.182], [8.597, 0.716, 18.767], [3.383, 6.587, 23.669], [2.193, -0.543, 22.24], [8.401, 5.001, 18.023], [1.799, 6.064, 22.461], [6.304, 8.008, 22.04], [0.798, 1.05, 21.6], [0.59, 4.421, 21.807], [1.341, 8.033, 22.576], [4.07, 0.664, 16.035], [9.612, 6.271, 15.609], [7.163, -0.335, 16.375], [0.772, 2.127, 16.82], [9.932, 0.93, 20.08], [9.724, 3.405, 14.649], [9.8, 0.748, 12.227], [0.637, 2.684, 13.982], [6.916, 4.314, 15.365], [10.627, 1.063, 13.471], [10.578, 3.455, 17.106], [4.48, 8.224, 15.871], [1.726, 1.688, 17.938], [4.544, 6.716, 16.057], [7.485, 8.56, 11.991], [0.07, 1.401, 11.047], [5.929, 6.287, 16.647], [9.602, 9.805, 11.942], [8.593, 8.275, 18.14], [10.275, 1.005, 16.558], [6.441, -0.385, 20.418], [3.556, 1.987, 15.05], [0.814, 7.142, 17.216], [5.34, 4.465, 14.347], [10.653, 7.388, 15.861]]}, "run_times": ["melt and quench of 2 cells with the learned potential PET-MAD, 64 runs (168 atoms): 2,604 to 7,128 s each on 4 vCPUs (AMD EPYC, Intel Xeon).", "r²SCAN relaxation, 127 runs (168 atoms): 114 to 1,436 s each on 16 vCPUs (AMD EPYC, Intel Xeon).", "HSE06 single point, 4 runs (168 atoms): 409 to 771 s each on 16 vCPUs (AMD EPYC, Intel Xeon)."]}